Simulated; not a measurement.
{"formula": "Ba3MgSn2O9", "space_group": "P-3m1", "property": "magnetic ordering temperature, exchange couplings and magnons", "method": {"name": "r²SCAN linear response, with a classical Monte Carlo", "program": "The DFT code and UppASD 6.0.2"}, "notes": ["These values belong to the calculated collinear order, which may well not be the real one, and another order would have others.", "The spins are turned slightly, with all the electrons free to relax, and the energy is mapped on E = −Σ J e·e over pairs of unit vectors, so a positive J favours parallel spins.", "The Curie–Weiss temperature is much rougher than an ordering temperature, and can have the wrong sign where couplings compete.", "A coupling's neighbours are the number of such pairs that an atom of its first site has, on average.", "An element's sites are numbered as they come in the structure.", "The values leave out spin–orbit coupling.", "The remaining notes are on the crystal's structure and ground state.", "r²SCAN can give a metal moments that are too large, or that the real one lacks, and can choose the wrong order."], "caution": "Some of these results are doubtful; see the notes after them.", "values": {"curie_temperature_K": 224, "mean_field_temperature_K": 323, "curie_weiss_temperature_K": 323, "model_keeps_the_order": true, "magnon_bandwidth_meV": 818, "spin_wave_stiffness_meV_Å2": 904, "exchange_stiffness_pJ_per_m": 3.4, "mean_spins_with_what_they_induce_μB": {"O2": 0.33}, "chief_couplings": [{"pair": "O2–O2", "distance_Å": 2.88, "neighbours": 2, "J_meV": 16.3}, {"pair": "O2–O2", "distance_Å": 2.93, "neighbours": 2, "J_meV": 14.5}, {"pair": "O2–O2", "distance_Å": 2.98, "neighbours": 2, "J_meV": 4.9}, {"pair": "O2–O2", "distance_Å": 4.14, "neighbours": 2, "J_meV": 1.3}, {"pair": "O2–O2", "distance_Å": 4.18, "neighbours": 1, "J_meV": 0.37}, {"pair": "O2–O2", "distance_Å": 5.04, "neighbours": 4, "J_meV": -3.3}, {"pair": "O2–O2", "distance_Å": 5.82, "neighbours": 4, "J_meV": 5.0}, {"pair": "O2–O2", "distance_Å": 5.82, "neighbours": 2, "J_meV": 1.6}, {"pair": "O2–O2", "distance_Å": 7.72, "neighbours": 4, "J_meV": -0.42}, {"pair": "O2–O2", "distance_Å": 7.72, "neighbours": 8, "J_meV": -0.13}, {"pair": "O2–O2", "distance_Å": 8.7, "neighbours": 2, "J_meV": 1.4}]}, "structure": {"cell": {"a": 5.816, "c": 7.243}, "sites": [["Ba", "1a", 0, 0, 0], ["Ba", "2d", "1/3", "2/3", 0.3402], ["Mg", "1b", 0, 0, 0.5], ["Sn", "2d", "1/3", "2/3", 0.835], ["O", "3e", 0.5, 0, 0], ["O", "6i", 0.168, 0.832, 0.669]], "relaxed_in": "r²SCAN", "starting_structure": "a calculated one from the Alexandria database"}, "ground_state": {"method": "r²SCAN", "program": "dft", "energy_above_hull_meV_per_atom": 110, "magnetic_order": "ferromagnetic", "kind_of_order_is_decided_in_this_method": false}, "notes_on_the_results": {"notes": ["No d or f shell in it has a moment of over 0.25 μB, so the model takes the atoms with the largest moments for its spins. Such moments needn't act as rigid spins, so its temperatures may be far off.", "An oxide or a halide without a gap is often a false metal, whose couplings can be far from the real crystal's.", "In this calculation it is a metal.", "All of one atom's couplings add up to: O2 +83.5 meV. The model fades them out between 12 and 24 Å, and each sum is of the faded ones, though the chief couplings are given whole.", "In the model this order is stable against every small turn, so no spiral, canting or other order lies lower.", "Moments this small change their size as they turn, which the model leaves out, so the temperatures may be wrong by a factor of two or more.", "The magnons are from linear spin-wave theory without anisotropy. Their stiffness is the geometric mean of three principal values that run from 400 to 1400 meV Å². The higher magnons would be broadened by the electrons' spin flips. The model holds these small moments at a fixed size, so its magnons may be far off.", "The response is on a k-mesh of 525 points, with a smearing of 0.1 eV.", "A metal's distant couplings converge slowly. In our test on 142 metals of up to 16 atoms, by the force theorem, a k-mesh 1.5 times as fine, with the couplings faded out by 36 Å, changed the mean-field temperature by a median 1%. It changed those stiffnesses and magnon speeds that we would give as values by a median 3%, and one in ten by over 14%, and it reversed the order's stability against small turns in 9 of the metals.", "The remaining notes are on the crystal's structure and ground state.", "The magnetic order is undecided, since the lowest states are too close to rank with confidence.", "The ground state's Fermi level lies about 0.4 eV below a gap of about 3.0 eV, with 2 holes between them for every 15 atoms. The crystal's carriers and moments are those of holes in its anions' p bands. A functional without exact exchange spreads such holes too far, and so can a hybrid on the same symmetric structure. A real crystal would probably trap them, on single anions or in bonds between two, and not be a magnetic metal."]}, "run_times": {"this_property": ["r²SCAN single point (15 atoms, 100 k-points, spin-polarised, light settings): 13 s on 4 vCPUs (AMD EPYC).", "r²SCAN single point with exchange couplings (15 atoms, 525 k-points, spin-polarised): 5.1 min on 8 vCPUs (Intel Xeon).", "UppASD, classical Heisenberg Monte Carlo temperature scan with the model's ground state and spin waves (6 spins and 4,926 couplings per cell, supercells of some thousands of spins): 8.3 min on 2 vCPUs (AMD EPYC).", "Together these used 58 vCPU-minutes."]}}